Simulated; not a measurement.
{"formula": "Pd9PtAg2", "space_group": "P4/mmm", "property": "magnetocrystalline anisotropy and orbital moments", "method": {"name": "r²SCAN with spin–orbit coupling, in the projected form, by second variation, summed by tetrahedra, without the spins' canting", "program": "dft", "known_error": "On 20 ferromagnetic metals in our tests, given their measured structures and orders, it had the measured easy direction for 16 and the anisotropy constant within a factor of two for 10, but another order can reverse its sign. r²SCAN has no unique form for spins that can tilt. On 60 random magnets with small cells, in the DFT code but with smearing, older PAW data and coarser k-meshes, the spin–orbit part in its multicollinear form, which we trust less, differed from the projected form's by a median of 21%, and had the other sign for 6."}, "notes": ["With so heavy an element, second variation can be a third off a self-consistent result.", "The anisotropy is for 0 K, and includes the dipolar energy. We haven't tested the orbital moments against measurements.", "An element's sites are numbered as they come in the structure.", "The remaining notes are on the crystal's structure and ground state.", "The magnetic orders were compared without spin–orbit coupling, which is strong on Pt, and can change which is lowest."], "caution": "The crystal's structure or ground state is in some doubt; see the notes after the results.", "values": {"anisotropy_constant_MJ_per_m3": -1.51, "anisotropy_energy_meV_per_magnetic_atom": -0.22, "easy_plane_at_right_angles_to": "c", "direction_is_clear_of_the_k_point_error": true, "spin_magnetisation_T": 0.19, "orbital_moments_μB": {"spins along c": {"Pd1": 0.004, "Pd2": 0.027, "Pd3": 0.025, "Pd4": 0.037, "Pt": 0.159}, "spins along [110]": {"Pd1": 0.018, "Pd2": 0.027, "Pd3": 0.036, "Pd4": 0.02, "Pt": 0.244}}}, "structure": {"cell": {"a": 3.937, "c": 11.85}, "sites": [["Pd", "1a", 0, 0, 0], ["Pd", "2e", 0, 0.5, 0.5], ["Pd", "2g", 0, 0, 0.3323], ["Pd", "4i", 0, 0.5, 0.1636], ["Pt", "1c", 0.5, 0.5, 0], ["Ag", "2h", 0.5, 0.5, 0.3323]], "relaxed_in": "r²SCAN", "starting_structure": "a calculated one from the Alexandria database"}, "ground_state": {"method": "r²SCAN", "program": "dft", "energy_above_hull_meV_per_atom": 17, "magnetic_order": "ferromagnetic"}, "notes_on_the_results": {"notes": ["Spin–orbit coupling is added to the collinear state by second variation. In r²SCAN the spin moments within atomic spheres are Pd1 0.30, Pd2 0.25, Pd3 0.27, Pd4 0.36, Pt 0.45 μB. The magnetic atoms are taken to be those of Pd1, Pd3, Pd4 and Pt.", "The spins lie in the plane at right angles to c. Along c they cost 0.216 meV per magnetic atom more, so K = −1.51 MJ/m³, to within about 0.26 from the k-points and how they are summed.", "In meV per magnetic atom, the energy along [110] less that along c is made of −0.141 from spin–orbit coupling in second variation with smearing, −0.075 from removing the smearing and +0.000 from the dipolar fields between the atoms (without a sample's shape). Half the change in each element's spin–orbit energy is Pd −0.047, Pt −0.011, Ag +0.005. That splits what two elements cause together equally between them, and would add up to the first part if second order were exact. Here the shares add up to −0.054, which is far from it, so they are at best a rough guide to which element causes the anisotropy.", "Orbital moments are means over a site's atoms, projected on orthogonalised (Löwdin) atomic orbitals, in second variation, and positive where parallel to the atom's spin.", "The anisotropy field 2|K|/M would be 19.5 T, but no field, magnetic hardness or energy product is given as a value where μ₀M is under 0.2 T.", "The dipolar part is summed over the spin density of the run without spin–orbit coupling. It leaves out each atom's field on itself, taking an atom to be all the points that lie nearest to it.", "In its projected form, r²SCAN sees the spin density only along the direction that is being tested, so a tilt of the spins away from that direction has no exchange field. Symmetry lets the spins cant when they lie along some of these directions. The projected form leaves out the energy of that canting, which can exceed the whole anisotropy, and reverse its sign.", "By the DFT code's own check, second variation's spin–orbit part may be off even in sign, through terms of higher order in the coupling or too coarse a k-mesh.", "The finest k-mesh has 5,400 points. The directions' energies are summed on it by tetrahedra, which have no smearing but converge more slowly with the k-mesh. The density, the spin and orbital moments and the elements' shares have a Gaussian smearing of 0.1 eV. The PAW data and the cutoff, of 627 eV, are the defaults of the DFT code.", "The remaining notes are on the crystal's structure and ground state.", "DFT often gives a metal weak moments that the real one lacks, so this one's may not be real."]}, "run_times": {"this_property": ["r²SCAN single point (12 atoms, 200 k-points, spin-polarised): 43 s on 8 vCPUs (Intel Xeon).", "NumPy and SciPy, dipolar sum over the spin density: 11 s on 8 vCPUs (Intel Xeon).", "r²SCAN single point with force-theorem magnetic anisotropy, continued from the converged state, 2 runs (12 atoms, 200 k-points, spin-polarised): 5.5 min (1,600-point k-mesh for the non-self-consistent bands) and 9.6 min (5,400-point k-mesh for the non-self-consistent bands) on 8 vCPUs (Intel Xeon).", "Together these used 2.1 vCPU-hours."]}}